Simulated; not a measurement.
{"step": "COOH* → CO2* + H*", "face": "NiAl(100)", "about": "Part of a network of reactions for the thermal atomic layer deposition of NiAl on itself. The slab was cut from the crystal at rev-vdW-DF2's lattice (a = 2.881 Å), and is 8.6 Å thick, with its lowest 57% of atoms held and Al outermost. In rev-vdW-DF2 its surface energy is 26% above that of the lowest face that was tried, (110), at chemical potentials midway between those of the film's equilibria with its two neighbouring solids. In rev-vdW-DF2's tests of this slab with Cl, CO and an adatom, a finer k-mesh than the energies' moved an energy of adsorption by up to 0.02 eV (1.4%), a wider cell (where the site was the same) by 0.007 eV (0.4%), and more held layers by 0.03 eV (1.9%), where the percentages are of those energies' mean size.", "method": "Plane-wave PAW DFT in our DFT code. rev-vdW-DF2 made the structures and vibrations, from starts that learned potentials proposed, and r²SCAN+rVV10, optB88-vdW and RPBE are single points on those structures. optB88-vdW is close kin to rev-vdW-DF2, so their agreement shows little, and RPBE has no dispersion, so it binds large fragments too weakly. A star marks what is adsorbed. Each fragment is alone in its cell on a clean face, where a film that grows is crowded and rough. Energies are electronic, with no zero-point energy unless they say so. The slab is Al48Ni36, with its lowest 48 atoms held, in a cell of 1.00 nm² by 25 Å, with a dipole correction. Its k-mesh is 2×2 shifted for structures and 3×3 shifted for energies, which are extrapolated from a Gaussian smearing of 0.2 eV. Each energy had a search for lower electronic states. rev-vdW-DF2's also tested for a magnet, and the other methods have spin only where it found one. Wavenumbers are with the slab held still, so by the reduced mass the stretch of a bond to one of its atoms is too low, by up to about half where that atom is much the lighter. Reactants and products are each at their lowest found, and apart, from runs that aren't among those timed here. Atoms count as bonded within 1.22 times the sum of their covalent radii plus 0.1 Å, and hollows of different stacking aren't told apart.", "search": "The learned potential PET-MAD began 18 scans and 40 guesses with the bonds half made, and refined the lowest, which it also tried at 24 other places. Another learned potential climbed from 32 copies of the lowest tops. DFT tried 2 of the lowest paths, and a lower one may exist. Moves between sites and conformers are taken to be faster than the step. One calculator jumped between all these structures, which is the likely cause of any warning on its trajectory's energy.", "known_errors": ["Against 15 barriers of small molecules on Ru, Rh, Ir and NiAl, derived from measurements (three are those of functionals that match molecular beams, one of them RPBE), the mean absolute error was 0.41 eV (46% of the mean size) in rev-vdW-DF2, 0.50 (55%) in r²SCAN+rVV10, 0.35 (39%) in optB88-vdW and 0.16 (18%) in RPBE. On average rev-vdW-DF2 put the 7 from the gas 0.56 eV (77%) too low, the 5 splittings on the surface 0.29 eV (31%) too low and the 3 recombinations 0.28 eV (22%) too high. In rev-vdW-DF2, 29 differences between them of over 0.2 eV (0.87 on average) were 58% off, and 86% had the right sign. So rev-vdW-DF2 missed our pass mark (0.2 eV and 25%, with differences under 50% off and 85% right in sign). RPBE met it. Trends between faces are barely tested. No measured case had a halogen, a precursor or a large ligand, or was on Mo or a silicide.", "A random 162 steps were searched again on PET-MAD alone, about three times as hard and from another seed. In rev-vdW-DF2 its top was over 0.1 eV lower (about 14% of a typical barrier) in 24, and that much higher in 11. Only 10 of the lower ones were converged saddles that lead to the products, and those were at most 0.5 eV lower.", "As a test of the program alone, VASP made r²SCAN+rVV10 single points on the same structures for 1099 steps of smaller fragments without spin. Its barriers differed from our DFT code's by a mean 0.004 eV (0.6% of their mean size), and by at most 0.03."], "outcome": "The top is a saddle that was converged on DFT's forces, with a negative curvature along its mode. DFT relaxations from its two sides gave the structures before and after it. Those could stop at 0.05 eV/Å, so either may be a shelf and no true minimum.", "top_above_the_reactants_eV": {"rev-vdW-DF2": 0.75, "r²SCAN+rVV10": 0.8, "optB88-vdW": 0.76, "RPBE": 0.97, "range": "0.22 eV, 27% of their mean size (0.05 eV without RPBE)"}, "reaction_energy_eV": {"rev-vdW-DF2": -1.02, "r²SCAN+rVV10": -1.13, "optB88-vdW": -1.12, "RPBE": -0.8, "range": "0.33 eV, 32% of their mean size (0.11 eV without RPBE)", "signs": "agree"}, "rates": {"about": "By transition-state theory, at kT/h over the highest in free energy of the top and the two sides, with no tunnelling, diffusion or count of equivalent paths. Where two fragments meet, a constant is per site, and is to be multiplied by both coverages. The adsorbate's atoms vibrate harmonically on a rigid slab, with imaginary modes and those under 50 cm⁻¹ raised to that, which understates the entropy of what is loosely bound.", "°C": [200, 300, 400], "forward": {"rev-vdW-DF2_zero_point_change_to_the_top_eV": -0.19, "rev-vdW-DF2_prefactor_over_the_top_at_300_°C_per_s": "2.1e+12", "log10_rate_constant_per_s": {"rev-vdW-DF2": [6.3, 7.4, 8.2], "r²SCAN+rVV10": [5.8, 7.0, 7.8], "optB88-vdW": [6.2, 7.3, 8.1], "RPBE": [4.0, 5.5, 6.6], "range": [2.3, 1.9, 1.6], "range_without_RPBE": [0.5, 0.4, 0.4]}}, "backward": {"rev-vdW-DF2_zero_point_change_to_the_top_eV": -0.04, "rev-vdW-DF2_prefactor_over_the_top_at_300_°C_per_s": "6.0e+12", "log10_rate_constant_per_s": {"rev-vdW-DF2": [-5.7, -2.5, -0.2], "r²SCAN+rVV10": [-7.5, -3.9, -1.4], "optB88-vdW": [-6.9, -3.4, -1.0], "RPBE": [-5.6, -2.4, -0.1], "range": [1.9, 1.5, 1.3], "range_without_RPBE": [1.8, 1.4, 1.2]}}}, "in_rev-vdW-DF2": {"apart": {"COOH*": "O to 1 Al; C to 1 Al", "H*": "H to 1 Al", "CO2*": "O to 1 Al (×2); C to 3 Al"}, "along_the_path": {"before": {"eV_against_the_top_on_the_structures_mesh": -0.26, "parting_O3–H4_Å": 0.99, "bonded": "O to 1 Al (×2); C to 2 Al"}, "top": {"eV_against_the_top_on_the_structures_mesh": 0.0, "parting_O3–H4_Å": 1.19, "bonded": "O to 1 Al (×2); C to 2 Al"}, "after": {"eV_against_the_top_on_the_structures_mesh": -1.47, "parting_O3–H4_Å": 2.81, "bonded": "O to 1 Al (×2); C to 3 Al; H to 1 Al"}}, "at_the_top": {"bonds_to_the_slab_Å": {"O1–Al(s)": [1.89], "C2–Al(s)": [2.0, 2.48], "O3–Al(s)": [2.06]}, "own_bonds_Å": {"O1–C2": 1.3, "C2–O3": 1.38, "O3–H4": 1.19}, "bader_charge_e": -1.77, "bader_charges_e": {"O1": -1.31, "C2": 0.58, "O3": -1.17, "H4": 0.13}, "work_function_eV": {"clean": 4.22, "with_it": 4.45}, "largest_move_of_a_slab_atom_Å": 0.12, "wavenumbers_cm-1": "1254i 149 228 267 301 358 507 663 963 1044 1215 1256", "structure_Å": "O1 0.00 0.00 1.79; C2 1.22 -0.32 1.47; O3 2.15 0.63 1.83; H4 1.61 1.67 1.66; Al(s) -0.77 0.10 0.07; Al(s) 1.61 -1.57 -0.04; Al(s) 3.10 0.89 0.01"}}, "run_times": ["a search for a fragment's poses with the learned potential PET-MAD (88 atoms): 521 s on 16 vCPUs (AMD EPYC).", "a search for a step's saddles with the learned potential PET-MAD (88 atoms): 1,029 s on 16 vCPUs (Intel Xeon).", "rev-vdW-DF2 search for a saddle and its ends in our DFT code, with the learned potential PET-MAD choosing the steps (88 atoms): 451 s on 16 vCPUs (AMD EPYC).", "rev-vdW-DF2 relaxation of a slab in our DFT code (84 atoms): 53 s on 16 vCPUs (Intel Xeon).", "rev-vdW-DF2 single point on a slab in our DFT code, with a search for lower electronic states, 3 runs (84 to 88 atoms): 25 to 516 s each on 16 vCPUs (AMD EPYC, Intel Xeon).", "r²SCAN+rVV10 single point on a slab in our DFT code, with a search for lower electronic states, 2 runs (84 to 88 atoms): 214 to 239 s each on 16 vCPUs (AMD EPYC, Intel Xeon).", "optB88-vdW single point on a slab in our DFT code, with a search for lower electronic states, 2 runs (84 to 88 atoms): 37 to 101 s each on 16 vCPUs (AMD EPYC, Intel Xeon).", "RPBE single point on a slab in our DFT code, with a search for lower electronic states, 2 runs (84 to 88 atoms): 58 to 95 s each on 16 vCPUs (Intel Xeon).", "searches for saddles and their ends with a learned potential, and not DFT (88 atoms): 13 s on one shared H100.", "rev-vdW-DF2 force constants of an adsorbate by finite differences in our DFT code (88 atoms): 403 s on 16 vCPUs (AMD EPYC)."]}